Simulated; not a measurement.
{"formula": "CrPt9Ga2", "space_group": "P4/mmm", "property": "relaxed structure and formation energy", "method": {"name": "r²SCAN", "program": "our DFT code", "known_error": "On magnetic metals in our tests, it missed measured formation enthalpies by 0.08 eV per atom and volumes by 2% on average. Its competing phases and elements may have used any of our builds. Put on one zero, their energies agreed within 0.13 meV per atom in nine of ten, but about one magnetic run in fifty ended in another state."}, "notes": ["A learned potential took the relaxation's first steps, and DFT finished it. No distortion of lower symmetry was looked for, except any that an order of spins or orbitals brings, so the crystal may be unstable against one.", "The values with spin–orbit coupling rest on a further run, with no atom moved and the spins started along c. All the others leave it out. In our tests on six compounds, our DFT code and VASP differed by 0.01 eV per atom on average in the coupling's effect on the formation energy.", "The hull is built from a list of measured and predicted phases of these elements, in the same method. Most of those were relaxed by a learned potential and then loosely by DFT, which in a few left the potential's cell as it was.", "In our tests the cohesive energies of 22 transition metals missed by 0.4 eV per atom on average, and a compound carries its elements' errors in proportion.", "The states at the Fermi level are averaged over about 0.1 eV.", "A label such as Pt1 counts that element's sites, in the structure's order.", "The formation energy is relative to antiferromagnetic bcc Cr, fcc Pt and α-Ga.", "Our list of phases has no other structure of this formula, so none was compared.", "r²SCAN puts the magnetic metals Cr, Fe and Co too low in energy beside many of their compounds, so one that has been made can seem unstable, most of all where that element is among its competing phases. In our tests, the formation energies of CoSb, Co₂P, Zr₂Co, HfCo₂, FeGe, FeSi and Cr₃Si lay about 0.1 to 0.2 eV per atom above measured ones, but those of Pt's alloys with Cr or Fe (CrPt₃, FePt, FePt₃ and Fe₃Pt) lay about as far below.", "r²SCAN can give a metal moments that are too large, or that the real one lacks, and can choose the wrong order."], "caution": "Some of these results are doubtful; see the notes after them.", "structure": {"cell": {"a": 3.912, "c": 11.678}, "sites": [["Cr", "1a", 0, 0, 0], ["Pt", "1c", 0.5, 0.5, 0], ["Pt", "2e", 0, 0.5, 0.5], ["Pt", "2h", 0.5, 0.5, 0.3328], ["Pt", "4i", 0, 0.5, 0.1654], ["Ga", "2g", 0, 0, 0.3344]], "relaxed_in": "r²SCAN", "before_relaxation": {"source": "a calculated one from the Alexandria database", "space_group": "P4/mmm", "cell": {"a": 3.936, "c": 11.808}, "sites": [["Cr", "1a", 0, 0, 0], ["Pt", "1c", 0.5, 0.5, 0], ["Pt", "2e", 0, 0.5, 0.5], ["Pt", "2h", 0.5, 0.5, 0.3321], ["Pt", "4i", 0, 0.5, 0.1636], ["Ga", "2g", 0, 0, 0.3343]]}}, "values": {"formation_energy_eV_per_atom": -0.411, "energy_above_hull_meV_per_atom": 20, "cohesive_energy_eV_per_atom": 5.44, "band_gap_eV": 0.0, "states_at_fermi_level_per_eV_per_atom": 0.97, "unenhanced_sommerfeld_coefficient_mJ_per_K2_per_mol_of_atoms": 2.29, "density_g_per_cm3": 18.09, "volume_Å3_per_atom": 14.9, "magnetic_order": "ferromagnetic", "kind_of_order_is_decided_in_this_method": false, "net_moment_μB_per_formula_unit": 2.75, "formation_energy_with_spin_orbit_eV_per_atom": -0.388, "band_gap_with_spin_orbit_eV": 0.0, "states_at_fermi_level_with_spin_orbit_per_eV_per_atom": 0.9, "dimensions_of_bonding": 3, "is_polar": false, "nearest_neighbours_Å": {"Cr–Pt": 2.75, "Pt–Ga": 2.75, "Pt–Pt": 2.75}, "neighbours": {"Cr": "12 Pt (8 at 2.75 and 4 at 2.77 Å) [cuboctahedron]", "Pt1": "8 Pt at 2.75 Å and 4 Cr at 2.77 Å [cuboctahedron]", "Pt2": "4 Ga at 2.75 Å and 8 Pt (4 at 2.76 and 4 at 2.77 Å) [cuboctahedron]", "Pt3": "8 Pt (4 at 2.76 and 4 at 2.77 Å) and 4 Ga at 2.77 Å [cuboctahedron]", "Pt4": "2 Cr at 2.75 Å, 8 Pt (2 at 2.75 and 6 at 2.77 Å) and 2 Ga at 2.78 Å [cuboctahedron]", "Ga": "12 Pt (4 at 2.75, 4 at 2.77 and 4 at 2.78 Å) [cuboctahedron]"}, "shortest_distances_of_other_pairs_Å": {"Ga–Ga": 3.87, "Cr–Ga": 3.91, "Cr–Cr": 3.91}, "lowest_mixture_of_other_formulas": [{"formula": "Pt3Ga", "space_group": "P4/mbm", "share_of_atoms": 0.667, "formation_energy_eV_per_atom": -0.48, "structure_is_from": "the Materials Project"}, {"formula": "CrPt3", "space_group": "Pm-3m", "share_of_atoms": 0.333, "formation_energy_eV_per_atom": -0.334, "structure_is_from": "the Materials Project"}], "energy_above_that_mixture_meV_per_atom": 20}, "notes_on_the_results": {"notes": ["The magnetic order is undecided, since the lowest states are too close to rank with confidence."]}, "run_times": {"relaxation_and_ground_state": ["The learned potential PET-OMat, first guess at the structure, which DFT may not use (12 atoms): 9 s on 4 vCPUs (AMD EPYC).", "Our DFT code, r²SCAN single point, 2 runs (12 atoms, spin-polarised): 13 s (50 k-points) and 26 s (256 k-points, light settings) on 4 vCPUs (AMD EPYC).", "Our DFT code, r²SCAN single point, 9 runs (spin-polarised): from 13 s (24 atoms, 128 k-points, light settings) to 52 s (48 atoms, 64 k-points, light settings) on 16 vCPUs (AMD EPYC), summing to 3.9 min.", "Our DFT code, r²SCAN relaxation, 4 runs (spin-polarised): from 16 s (12 atoms, 196 k-points, 5 steps) to 74 s (24 atoms, 324 k-points, 4 steps) on 16 vCPUs (AMD EPYC), summing to 2.5 min.", "Our DFT code, r²SCAN single point with band energies (12 atoms, 648 k-points, bands at 126 k-points, spin-polarised): 18 s on 16 vCPUs (AMD EPYC).", "Our DFT code, r²SCAN single point with density of states (12 atoms, 128 k-points, 1,024-point k-mesh for the density of states, spin-polarised): 19 s on 16 vCPUs (AMD EPYC).", "Our DFT code, r²SCAN+SOC single point with density of states (12 atoms, 128 k-points, 1,024-point k-mesh for the density of states): 41 s on 16 vCPUs (AMD EPYC).", "Together these used 2.1 vCPU-hours."]}}